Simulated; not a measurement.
{"formula": "CaCu2AgAl2", "space_group": "Cmmm", "property": "Bader charges", "method": {"name": "r²SCAN, with Bader's analysis of the density", "program": "our DFT code", "known_error": "In our tests on over 100 crystals, our DFT code's and VASP's mean charges of an element differed by 0.01 e in the median, and by about 0.3 e at most, in perchlorates, where our DFT code's match a calculation with all the electrons."}, "notes": ["A Bader charge is not an oxidation state: in a salt it's usually smaller, and in an alloy it also counts how the atoms share the space.", "Our own script averages the atoms' charges, and gives any maximum of the density on a bond between two like atoms of a non-metal or metalloid to those atoms.", "Electrons between the atoms, as in an electride, count as an atom's unless the density has a maximum there."], "values": {"mean_charges_e": {"Ca": 1.38, "Cu": -1.27, "Ag": -0.93, "Al": 1.04}, "mean_basin_volumes_Å3": {"Ca": 14.1, "Cu": 20.6, "Ag": 24.7, "Al": 11.6}}, "structure": {"cell": {"a": 5.131, "b": 9.854, "c": 4.089}, "sites": [["Ca", "2a", 0, 0, 0], ["Cu", "4f", 0.25, 0.25, 0.5], ["Ag", "2c", 0.5, 0, 0.5], ["Al", "4i", 0, 0.3125, 0]], "relaxed_in": "r²SCAN", "starting_structure": "a calculated one from the Open Quantum Materials Database"}, "ground_state": {"method": "r²SCAN", "program": "our DFT code", "energy_above_hull_meV_per_atom": 47, "magnetic_order": "none"}, "run_times": {"this_property": ["Our DFT code, r²SCAN single point with Bader charges (6 atoms, 864 k-points): 25 s on 4 vCPUs (AMD EPYC)."]}}